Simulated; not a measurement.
{"formula": "Ca2MgIr2Sn3", "space_group": "Cm", "property": "relaxed structure and formation energy", "method": {"name": "r²SCAN", "program": "our DFT code", "known_error": "On alloys and other crystals with few anions or none in our tests, it missed measured formation enthalpies by 0.05 eV per atom and volumes by 1.5% on average. Its competing phases and elements may have used one too. Put on one zero, their energies agreed within 0.13 meV per atom in nine of ten, but about one magnetic run in fifty ended in another state."}, "notes": ["A learned potential took the relaxation's first steps, and DFT finished it. No distortion of lower symmetry was looked for, except any that an order of spins or orbitals brings, so the crystal may be unstable against one.", "The values with spin–orbit coupling rest on a further run, with no atom moved. All the others leave it out. In our tests on six compounds, our DFT code and VASP differed by 0.01 eV per atom on average in the coupling's effect on the formation energy.", "The hull is built from a list of measured and predicted phases of these elements, in the same method. Most of those were relaxed by a learned potential and then loosely by DFT, which in a few left the potential's cell as it was.", "In our tests the cohesive energies of 22 transition metals missed by 0.4 eV per atom on average, and a compound carries its elements' errors in proportion.", "The states at the Fermi level are averaged over about 0.1 eV.", "A label such as Ca1 counts that element's sites, in the structure's order.", "The formation energy is relative to fcc Ca, hcp Mg, fcc Ir and grey Sn.", "Our list of phases has no other structure of this formula, so none was compared.", "r²SCAN puts grey tin, the reference for Sn, about 0.1 eV per atom too far below white tin, the metal (against the real difference in Mehl et al., arXiv:2010.07168). So a metal's formation energy can be about 0.1 eV too high for each Sn atom, as our fit to measured intermetallics also finds, with a wide scatter. That changes its energy above the hull only where elemental Sn is a competing phase."], "values": {"formation_energy_eV_per_atom": -0.612, "energy_above_hull_meV_per_atom": 0, "cohesive_energy_eV_per_atom": 4.35, "band_gap_eV": 0.0, "states_at_fermi_level_per_eV_per_atom": 0.42, "unenhanced_sommerfeld_coefficient_mJ_per_K2_per_mol_of_atoms": 0.99, "density_g_per_cm3": 7.89, "volume_Å3_per_atom": 22.22, "magnetic_order": "none", "formation_energy_with_spin_orbit_eV_per_atom": -0.601, "band_gap_with_spin_orbit_eV": 0.0, "states_at_fermi_level_with_spin_orbit_per_eV_per_atom": 0.42, "dimensions_of_bonding": 3, "is_polar": true, "nearest_neighbours_Å": {"Ir–Sn": 2.7, "Mg–Ir": 2.74, "Ca–Ir": 2.96}, "neighbours": {"Ca1": "3 Ir (1 at 2.97 and 2 at 3.20 Å), 8 Sn at 3.29 to 3.57 Å and 2 Mg at 3.34 Å", "Ca2": "3 Ir (1 at 2.96 and 2 at 3.21 Å), 7 Sn (4 at 3.29, 1 at 3.40 and 2 at 3.48 Å) and 3 Mg (1 at 3.32 and 2 at 3.55 Å)", "Mg": "3 Ir (1 at 2.74 and 2 at 2.77 Å), 4 Sn (1 at 3.00, 2 at 3.05 and 1 at 3.41 Å) and 5 Ca (1 at 3.32, 2 at 3.34 and 2 at 3.55 Å)", "Ir1": "5 Sn (2 at 2.71, 1 at 2.73 and 2 at 2.80 Å), 1 Mg at 2.74 Å and 3 Ca (1 at 2.97 and 2 at 3.20 Å)", "Ir2": "4 Sn (3 at 2.70 and 1 at 2.71 Å), 2 Mg at 2.77 Å and 3 Ca (1 at 2.96 and 2 at 3.21 Å)", "Sn1": "3 Ir (2 at 2.70 and 1 at 2.73 Å), 1 Mg at 3.00 Å, 3 Sn (1 at 3.20 and 2 at 3.22 Å) and 5 Ca (2 at 3.29, 1 at 3.40 and 2 at 3.48 Å)", "Sn2": "3 Ir at 2.71 Å, 4 Sn (1 at 3.07, 1 at 3.20 and 2 at 3.22 Å) and 5 Ca (2 at 3.29, 1 at 3.38 and 2 at 3.49 Å)", "Sn3": "3 Ir (1 at 2.70 and 2 at 2.80 Å), 3 Mg (2 at 3.05 and 1 at 3.41 Å), 1 Sn at 3.07 Å and 5 Ca (2 at 3.29, 1 at 3.36 and 2 at 3.57 Å)"}, "lowest_mixture_of_other_formulas": [{"formula": "CaIrSn2", "space_group": "Cmcm", "share_of_atoms": 0.5, "formation_energy_eV_per_atom": -0.629, "structure_is_from": "the Materials Project"}, {"formula": "CaMgIrSn", "space_group": "Cmc2_1", "share_of_atoms": 0.5, "formation_energy_eV_per_atom": -0.587, "structure_is_by_analogy": true}], "energy_above_that_mixture_meV_per_atom": -4}, "structure": {"cell": {"a": 10.621, "b": 4.377, "c": 7.647, "beta": 90.49}, "sites": [["Ca", "2a", 0, 0, 0], ["Ca", "2a", 0.1323, 0, 0.5022], ["Mg", "2a", 0.4094, 0, 0.3038], ["Ir", "2a", 0.2799, 0, 0.9929], ["Ir", "2a", 0.8539, 0, 0.5104], ["Sn", "2a", 0.4212, 0, 0.6962], ["Sn", "2a", 0.7132, 0, 0.8049], ["Sn", "2a", 0.722, 0, 0.2064]], "relaxed_in": "r²SCAN", "before_relaxation": {"source": "a calculated one from the Open Quantum Materials Database", "space_group": "Cm", "cell": {"a": 10.659, "b": 4.398, "c": 7.701, "beta": 90.47}, "sites": [["Ca", "2a", 0, 0, 0], ["Ca", "2a", 0.1349, 0, 0.4987], ["Mg", "2a", 0.4125, 0, 0.3006], ["Ir", "2a", 0.2813, 0, 0.9909], ["Ir", "2a", 0.8557, 0, 0.5059], ["Sn", "2a", 0.4244, 0, 0.6939], ["Sn", "2a", 0.7139, 0, 0.8005], ["Sn", "2a", 0.7206, 0, 0.2037]]}}, "notes_on_the_results": {"notes": ["The relaxed crystal is itself among the listed phases, one from OQMD.", "No lower state came from starting with parallel or opposed spins."]}, "run_times": {"relaxation_and_ground_state": ["The learned potential PET-MAD, first guess at the structure, which DFT may not use (8 atoms): 17 s on 4 vCPUs (Intel Xeon).", "Our DFT code, r²SCAN single point, 7 runs (8 atoms): from 17 s (240 k-points, light settings) to 37 s (200 k-points, spin-polarised, light settings) on 4 vCPUs (AMD EPYC), summing to 2.9 min.", "Our DFT code, r²SCAN single point, 5 runs: from 15 s (8 atoms, 540 k-points) to 26 s (16 atoms, 100 k-points, spin-polarised, light settings) on 16 vCPUs (AMD EPYC), summing to 1.8 min.", "Our DFT code, r²SCAN relaxation (8 atoms, 240 k-points, 6 steps): 19 s on 16 vCPUs (AMD EPYC).", "Our DFT code, r²SCAN single point with band energies (8 atoms, 240 k-points, bands at 377 k-points): 18 s on 16 vCPUs (AMD EPYC).", "Our DFT code, r²SCAN single point with density of states (8 atoms, 108 k-points, 864-point k-mesh for the density of states): 16 s on 16 vCPUs (AMD EPYC).", "Our DFT code, r²SCAN+SOC single point with density of states (8 atoms, 108 k-points, 864-point k-mesh for the density of states): 57 s on 16 vCPUs (AMD EPYC).", "Together these used 71 vCPU-minutes."]}}